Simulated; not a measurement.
{"formula": "Ca2AgAu3Al4", "space_group": "P-4m2", "property": "Bader charges", "method": {"name": "r²SCAN, with Bader's analysis of the density", "program": "our DFT code", "known_error": "In our tests on over 100 crystals, our DFT code's and VASP's mean charges of an element differed by 0.01 e in the median, and by about 0.3 e at most, in perchlorates, where our DFT code's match a calculation with all the electrons."}, "notes": ["Sites are numbered by element in the order of the structure's list, and are given only where an element's atoms differ by 0.05 e or more.", "A Bader charge is not an oxidation state: in a salt it's usually smaller, and in an alloy it also counts how the atoms share the space.", "Our own script averages the atoms' charges, and gives any maximum of the density on a bond between two like atoms of a non-metal or metalloid to those atoms.", "Electrons between the atoms, as in an electride, count as an atom's unless the density has a maximum there.", "The values leave out spin–orbit coupling."], "values": {"mean_charges_e": {"Ca": 1.43, "Ag": -1.12, "Au": -2.63, "Al": 1.54}, "charges_of_unlike_sites_e": {"Au1": -1.98, "Au2": -2.96, "Al1": 1.61, "Al2": 1.62, "Al3": 1.46}, "mean_basin_volumes_Å3": {"Ca": 14.4, "Ag": 25.4, "Au": 35.7, "Al": 10.0}}, "structure": {"cell": {"a": 4.352, "c": 10.641}, "sites": [["Ca", "2g", 0, 0.5, 0.2515], ["Ag", "1a", 0, 0, 0], ["Au", "1b", 0.5, 0.5, 0], ["Au", "2g", 0, 0.5, 0.6328], ["Al", "1c", 0.5, 0.5, 0.5], ["Al", "1d", 0, 0, 0.5], ["Al", "2g", 0, 0.5, 0.8685]], "relaxed_in": "r²SCAN", "starting_structure": "a calculated one from the Alexandria database"}, "ground_state": {"method": "r²SCAN", "program": "our DFT code", "energy_above_hull_meV_per_atom": 16, "magnetic_order": "none"}, "run_times": {"this_property": ["Our DFT code, r²SCAN single point with Bader charges (10 atoms, 432 k-points): 33 s on 4 vCPUs (AMD EPYC)."]}}